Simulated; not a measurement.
{"material": "amorphous SiO₂/largely crystalline HfO₂ with an oxide layer of Po, at 3.6×10¹⁴ cations/cm²", "family": "thinner and thicker dipole layers between amorphous silica and largely crystalline hafnia", "design": {"dopant": "Po", "codopant": null, "share": 50, "cations": 4}, "added_cations_1e14_per_cm2": {"Po": 3.63}, "method": "Learned potentials made this structure. NEP89 quenched the two films, and PET-MAD relaxed them, and then, with every mass set to 25 u, melted the middle of the stack at 5000 K, held it at 3200 K for 4.5 ps, cooled it to 1400 K in 9 ps and then to 100 K, and relaxed it. r²SCAN at 500 eV (PAW, Γ point, dipole correction) then relaxed it for up to 12 steps, towards 0.12 eV/Å. Atoms tagged 0 stayed where the potentials put them, and those tagged 2 moved as one body. The undoped stacks' and crystalline oxides' values were calculated beforehand in the DFT code, with the same PAW files. A threshold shift is the vacuum step of a blank, which is the same stack with a layer of HfO₂, less this stack's. The blank's layer has as many cations as this one. What HSE06 adds to the blank is taken from a blank with eight. No cell was tested for whether bonds still join the silica to the hafnia.", "check_against_measurements": "At this dose the method failed its check. With La, Al and Y, mean shifts from the blank were 0.165 V off, where predicting no shift gives 0.166, though the three came out in the measured order. From the stack with no layer, which wasn't the check's zero, they were 0.05 V off. The measured values were interpolated or scaled from other doses, and the other elements and quantities are unchecked at this one. No measured shift was compared for Po.", "limits": "There is no silicon channel, gate metal or fixed charge, and the layer was put at the interface by hand. The potentials have no explicit long-range electrostatics. PET-MAD's energies favour large dipoles more than r²SCAN's do, so it probably exaggerates differences between layers. The slab's free faces can set its gap. The melt's height is fixed by an assumed volume for each oxide, which the added thickness mostly repeats.", "note": "This is one small glass. Its step scatters from glass to glass by 0.6 to 1.2 V, depending on the layer, so only the mean of many is a prediction. A state's shares are as the DFT code divides it among the atoms, and another division would give other shares.", "zero_of_the_shifts": "The blank only adds HfO₂ to HfO₂, which should shift nothing, yet its vacuum step lies 0.21 ± 0.05 V from that of the stack with no layer, for an unknown cause. So the zero of these shifts is unsure by about that much, and those from the blank were mostly more negative than the measured ones.", "threshold_shift_of_all_cells_V": {"mean": -0.795, "standard_error": 0.072, "cells": 125, "mean_from_the_stack_with_no_layer": -0.567}, "r2SCAN": {"vacuum_step_hafnia_less_silica_eV": -0.738, "slab_gap_eV": 3.272, "highest_filled_state_shares": {"Si": 0.0, "O": 0.95, "Hf": 0.05, "Po": 0.0}, "lowest_empty_state_shares": {"Si": 0.01, "O": 0.45, "Hf": 0.07, "Po": 0.48}, "threshold_shift_V": -0.807, "largest_force_left_eV_per_angstrom": 0.286, "dopants": {"Po": {"effective_coordination_number": 3.91, "oxygen_bond_angstrom": 2.095, "share_of_its_oxygens_on_Si": 0.31, "share_of_its_oxygens_on_Hf": 0.62}}, "Si_O_Si_bridges": 42, "oxygens_on_one_Si": 12, "O_O_bonds": 0}, "structure_from_the_learned_potentials": {"cell_angstrom": [10.5, 10.5, 28.0], "elements": "Si O Si Si Si O O O O Si O O Si O O O O O Si O O Si O O Si Si O Si O Si O O O O Si O O Si O Si O O O Si Si O Si Si Si O Si O O O Si O O O O O O O O Si O O O O O Si O O O Hf Hf Hf Hf Hf Hf O Hf O Hf O O O O O Hf Hf O O O O Hf O O O Hf O O O O O Hf O O O O Hf Hf Hf Hf O O O O O O O O Hf O Hf O O O Hf O O O O Hf O O O O Hf O Hf O O Hf O Po O O O Po Po O Po O O O O", "tags": "111101100011101111100011001001100010010001111001001111000110010000110111121221211111212122211222211112121211212212112211112112211122112222221222111111111111", "positions_angstrom": [[9.001, 8.478, 11.927], [9.146, 10.08, 11.843], [6.196, 7.403, 11.758], [2.708, 7.952, 9.348], [8.864, 7.868, 6.358], [10.001, 2.037, 11.903], [10.127, 7.974, 12.947], [5.533, 2.681, 6.695], [7.373, 4.471, 6.055], [2.384, 2.802, 8.911], [0.689, 5.77, 16.624], [9.346, 3.994, 10.361], [5.106, 4.651, 11.703], [10.433, 10.126, 8.586], [3.449, 9.42, 9.432], [8.722, 1.221, 9.775], [9.079, 7.974, 10.372], [3.226, 1.648, 9.683], [7.899, 7.405, 9.408], [9.747, 3.645, 5.406], [7.304, 3.575, 8.499], [9.928, 2.061, 5.786], [2.108, 7.673, 10.841], [1.941, 5.057, 14.27], [4.35, 5.27, 8.815], [6.373, 3.944, 7.206], [3.603, 4.915, 12.301], [0.784, 9.171, 7.574], [3.167, 4.187, 8.696], [2.378, 4.093, 13.026], [1.074, 4.092, 12.048], [6.188, 0.344, 5.676], [8.029, 0.079, 7.522], [1.421, 7.861, 8.259], [0.132, 3.27, 11.026], [2.064, 2.247, 7.447], [4.922, 0.519, 8.029], [5.494, 2.371, 17.953], [10.311, 8.581, 6.437], [8.949, 4.845, 6.188], [3.718, 6.763, 8.894], [10.443, 8.665, 17.001], [7.501, 8.049, 12.498], [8.545, 4.482, 9.05], [4.214, 0.375, 9.478], [1.906, 10.106, 6.89], [2.13, 1.106, 6.314], [8.798, 1.054, 11.378], [5.07, 1.144, 6.529], [5.334, 5.141, 7.546], [5.778, 1.511, 11.971], [1.207, 0.627, 14.241], [4.767, 7.993, 12.189], [7.851, 5.821, 9.545], [7.746, 10.481, 5.916], [3.649, 1.097, 5.73], [9.071, 6.394, 5.683], [5.158, 4.92, 10.134], [6.1, 5.856, 16.445], [9.815, 1.931, 7.415], [0.899, 1.515, 5.315], [6.896, 3.193, 18.31], [9.45, 4.824, 7.745], [9.256, 0.728, 8.354], [8.181, 7.773, 7.843], [7.981, 8.925, 5.476], [5.214, 0.915, 13.359], [7.401, 1.472, 12.045], [8.751, 1.072, 5.199], [1.432, 4.598, 15.743], [6.468, 7.757, 10.159], [1.026, 2.904, 9.749], [8.976, 8.909, 19.269], [7.033, 9.183, 22.372], [5.129, 7.809, 17.157], [8.783, 6.599, 21.273], [5.28, 1.347, 21.271], [3.399, 5.124, 18.559], [5.281, 6.596, 21.274], [7.05, 7.642, 17.997], [7.066, 5.634, 18.487], [5.2, 1.171, 19.026], [8.558, 2.317, 17.633], [5.894, 9.037, 15.722], [1.78, 10.478, 22.742], [8.866, 1.07, 19.192], [0.036, 5.19, 20.794], [10.473, 1.021, 17.051], [0.032, 9.185, 22.373], [1.781, 6.597, 21.278], [0.028, 10.439, 20.789], [1.706, 1.118, 19.186], [6.146, 5.796, 12.262], [3.529, 10.434, 20.787], [0.032, 3.933, 22.375], [7.032, 2.46, 20.983], [1.779, 2.784, 22.798], [8.359, 2.252, 15.574], [10.029, 8.321, 15.008], [5.13, 9.105, 18.729], [8.869, 6.102, 19.193], [8.783, 8.034, 22.8], [1.696, 6.502, 19.008], [5.281, 10.475, 22.743], [7.199, 9.536, 18.88], [0.032, 7.716, 20.983], [2.953, 1.168, 16.994], [7.579, 0.257, 17.276], [8.779, 10.476, 22.747], [1.848, 7.802, 17.118], [8.783, 1.348, 21.272], [3.532, 9.183, 22.371], [10.444, 10.053, 18.674], [1.781, 8.037, 22.801], [5.569, 1.806, 16.404], [1.511, 8.004, 15.033], [7.033, 10.433, 20.787], [3.531, 7.709, 20.985], [1.779, 9.128, 18.741], [8.418, 4.731, 17.012], [8.625, 6.918, 15.178], [3.418, 10.355, 18.495], [0.031, 2.467, 20.98], [1.573, 2.468, 17.672], [2.944, 9.888, 12.781], [7.032, 7.71, 20.984], [8.778, 5.225, 22.744], [10.149, 1.355, 15.122], [4.473, 3.538, 18.258], [5.282, 0.617, 10.694], [5.282, 2.783, 22.797], [3.528, 5.182, 20.791], [0.115, 5.215, 18.667], [10.145, 3.325, 18.198], [7.029, 5.184, 20.789], [3.53, 2.46, 20.984], [5.279, 5.225, 22.747], [3.53, 3.932, 22.374], [8.783, 2.784, 22.8], [1.779, 1.349, 21.269], [3.437, 9.054, 16.849], [5.282, 8.034, 22.798], [7.032, 3.931, 22.372], [1.781, 5.226, 22.754], [2.754, 7.915, 12.79], [5.187, 6.211, 19.082], [3.504, 6.537, 17.064], [2.915, 2.635, 13.44], [7.608, 5.232, 15.258], [3.209, 0.792, 14.377], [0.569, 3.205, 15.581], [6.799, 0.334, 15.369], [2.615, 4.048, 16.688], [1.799, 3.95, 19.071], [5.486, 3.118, 11.944], [9.11, 10.121, 14.844]]}, "structure_after_r2SCAN": {"cell_angstrom": [10.5, 10.5, 28.0], "elements": "Si O Si Si Si O O O O Si O O Si O O O O O Si O O Si O O Si Si O Si O Si O O O O Si O O Si O Si O O O Si Si O Si Si Si O Si O O O Si O O O O O O O O Si O O O O O Si O O O Hf Hf Hf Hf Hf Hf O Hf O Hf O O O O O Hf Hf O O O O Hf O O O Hf O O O O O Hf O O O O Hf Hf Hf Hf O O O O O O O O Hf O Hf O O O Hf O O O O Hf O O O O Hf O Hf O O Hf O Po O O O Po Po O Po O O O O", "tags": "111101100011101111100011001001100010010001111001001111000110010000110111121221211111212122211222211112121211212212112211112112211122112222221222111111111111", "positions_angstrom": [[9.075, 8.469, 11.798], [9.279, 10.063, 11.641], [6.226, 7.457, 11.724], [2.7, 7.95, 9.354], [8.864, 7.868, 6.358], [9.975, 2.08, 11.976], [10.206, 7.991, 12.813], [5.533, 2.681, 6.695], [7.373, 4.471, 6.055], [2.384, 2.802, 8.911], [0.591, 6.126, 16.333], [9.367, 4.006, 10.36], [5.198, 4.658, 11.655], [10.433, 10.126, 8.586], [3.447, 9.425, 9.43], [8.762, 1.309, 9.76], [9.126, 7.913, 10.279], [3.245, 1.663, 9.684], [7.894, 7.378, 9.38], [9.747, 3.645, 5.406], [7.304, 3.575, 8.499], [9.928, 2.061, 5.786], [2.106, 7.682, 10.837], [2.003, 5.368, 14.032], [4.35, 5.27, 8.815], [6.373, 3.944, 7.206], [3.69, 4.856, 12.218], [0.784, 9.171, 7.574], [3.167, 4.187, 8.696], [2.423, 4.168, 12.988], [1.118, 4.103, 12.0], [6.188, 0.344, 5.676], [8.029, 0.079, 7.522], [1.421, 7.861, 8.259], [0.15, 3.28, 11.024], [2.064, 2.247, 7.447], [4.922, 0.519, 8.029], [5.421, 2.626, 17.606], [10.311, 8.581, 6.437], [8.949, 4.845, 6.188], [3.718, 6.763, 8.894], [10.481, 9.065, 16.725], [7.578, 8.087, 12.409], [8.546, 4.476, 9.048], [4.212, 0.372, 9.474], [1.906, 10.106, 6.89], [2.13, 1.106, 6.314], [8.832, 1.043, 11.348], [5.07, 1.144, 6.529], [5.334, 5.141, 7.546], [5.81, 1.516, 11.93], [1.176, 0.6, 14.396], [4.834, 8.048, 12.222], [7.831, 5.8, 9.546], [7.746, 10.481, 5.916], [3.649, 1.097, 5.73], [9.071, 6.394, 5.683], [5.215, 4.938, 10.093], [6.069, 6.196, 16.078], [9.815, 1.931, 7.415], [0.899, 1.515, 5.315], [6.811, 3.448, 17.949], [9.45, 4.824, 7.745], [9.256, 0.728, 8.354], [8.181, 7.773, 7.843], [7.981, 8.925, 5.476], [5.219, 1.015, 13.326], [7.433, 1.355, 12.05], [8.751, 1.072, 5.199], [1.289, 4.947, 15.434], [6.482, 7.785, 10.117], [1.016, 2.841, 9.752], [8.969, 9.228, 18.956], [7.008, 9.478, 22.074], [5.114, 8.088, 16.829], [8.758, 6.894, 20.975], [5.255, 1.642, 20.973], [3.369, 5.394, 18.276], [5.256, 6.892, 20.976], [7.007, 7.916, 17.719], [7.045, 5.916, 18.188], [5.128, 1.471, 18.73], [8.521, 2.595, 17.298], [5.823, 9.304, 15.398], [1.755, 10.773, 22.444], [8.881, 1.411, 18.893], [0.011, 5.486, 20.496], [10.386, 1.431, 16.699], [0.007, 9.481, 22.075], [1.756, 6.892, 20.98], [0.003, 10.735, 20.491], [1.687, 1.415, 18.89], [6.204, 5.837, 12.218], [3.504, 10.73, 20.489], [0.007, 4.229, 22.077], [7.008, 2.756, 20.685], [1.754, 3.079, 22.5], [8.265, 2.481, 15.273], [10.093, 8.747, 14.763], [5.08, 9.374, 18.426], [8.835, 6.402, 18.896], [8.758, 8.33, 22.502], [1.675, 6.789, 18.702], [5.256, 10.771, 22.446], [7.168, 9.792, 18.599], [0.008, 8.011, 20.685], [2.849, 1.449, 16.679], [7.546, 0.5, 17.018], [8.754, 10.772, 22.45], [1.834, 8.095, 16.885], [8.758, 1.643, 20.974], [3.507, 9.479, 22.073], [10.409, 10.401, 18.37], [1.756, 8.332, 22.503], [5.474, 1.956, 16.102], [1.564, 8.24, 14.812], [7.008, 10.729, 20.489], [3.506, 8.005, 20.688], [1.765, 9.435, 18.491], [8.347, 5.031, 16.698], [8.626, 7.438, 15.133], [3.399, 10.628, 18.239], [0.006, 2.763, 20.682], [1.481, 2.776, 17.438], [2.899, 9.951, 12.759], [7.008, 8.005, 20.686], [8.754, 5.521, 22.446], [10.104, 1.758, 14.697], [4.349, 3.774, 17.836], [5.308, 0.617, 10.663], [5.257, 3.079, 22.499], [3.503, 5.478, 20.493], [0.079, 5.52, 18.394], [10.096, 3.669, 17.856], [7.004, 5.479, 20.491], [3.506, 2.756, 20.686], [5.254, 5.52, 22.449], [3.505, 4.227, 22.076], [8.758, 3.08, 22.502], [1.754, 1.644, 20.971], [3.397, 9.386, 16.527], [5.257, 8.33, 22.5], [7.007, 4.227, 22.074], [1.756, 5.522, 22.456], [2.764, 8.011, 12.773], [5.159, 6.435, 18.777], [3.477, 6.825, 16.779], [2.816, 2.737, 13.592], [7.67, 5.737, 14.969], [3.16, 0.836, 14.507], [0.344, 3.655, 15.063], [6.782, 0.576, 15.07], [2.408, 4.33, 16.411], [1.75, 4.238, 18.836], [5.649, 3.138, 11.851], [9.093, 10.473, 14.467]]}, "run_times": ["melt and quench of 2 cells with the learned potential PET-MAD, 64 runs (156 atoms): 1,996 to 5,693 s each on 4 vCPUs (AMD EPYC, Intel Xeon).", "r²SCAN relaxation, 128 runs (156 atoms): 351 to 2,498 s each on 16 vCPUs (AMD EPYC, Intel Xeon).", "HSE06 single point, 4 runs (156 atoms): 860 to 1,402 s each on 16 vCPUs (AMD EPYC, Intel Xeon)."]}